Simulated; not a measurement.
{"formula": "CrRh2Se4", "space_group": "C2/m", "property": "magnetic moments under pressure", "method": {"name": "r²SCAN, from cells of slightly less and more volume with the shape and atoms relaxed, at 0 K", "program": "dft", "known_error": "In our tests of r²SCAN on three strongly magnetic metals, the net moment's fall with pressure was within 12% of the measured one in two of them, but three times too small in YFe₂, and in 29 crystals whose d ln m/d ln V was 1 or more, another meta-GGA found no magnetic order in half, and typically differed by a factor of two in the rest."}, "notes": ["The remaining notes are on the crystal's structure and ground state.", "Without a U, r²SCAN can turn an insulating sulfide or selenide with moments into a metal, as r²SCAN did GaV₄S₈ in our tests, though most such metals had no gap in HSE06 either.", "r²SCAN can give a metal moments that are too large, or that the real one lacks, and can choose the wrong order."], "structure": {"cell": {"a": 12.884, "b": 3.685, "c": 6.503, "beta": 119.03}, "sites": [["Cr", "2a", 0, 0, 0], ["Rh", "4i", 0.2582, 0, 0.2723], ["Se", "4i", 0.1315, 0, 0.4614], ["Se", "4i", 0.3672, 0, 0.0299]], "relaxed_in": "r²SCAN", "starting_structure": "a calculated one from the Materials Project"}, "values": {"log_moment_slope_with_log_volume": 0.59, "hydrostatic_bulk_modulus_GPa": 74.3}, "ground_state": {"method": "r²SCAN", "program": "dft", "energy_above_hull_meV_per_atom": 42, "magnetic_order": "antiferromagnetic"}, "notes_on_the_results": {"notes": ["With 2% less and more volume (steps of 0.02 in ln V), and the shape and atoms relaxed, in the same magnetic order, the pressure changes by +1.57 and −1.40 GPa, which is a bulk modulus of 74.3 GPa. Each 1% of volume changes a by 0.50%, b by 0.16% and c by 0.25%, and the angles too.", "The integral of the spin density's size, which is 0.62 μB per atom, changes by −1.22% when squeezed and by +1.13% when stretched, so d ln m/d ln V is 0.59."]}, "run_times": {"this_property": ["r²SCAN relaxation in a fixed cell, 7 runs (14 atoms, 432 k-points, spin-polarised): from 58 s (2 steps) to 2.1 min (5 steps) on 16 vCPUs (AMD EPYC), summing to 11 min."]}}